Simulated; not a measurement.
{"series": "Capture at the (-2/-3) level of Re on a cation's site, in several hosts", "what_changes": "the host", "about": "These values are gathered from the members' own records, and the series may have further members that aren't given here. A pair of members is compared in the methods that have both. The methods disagree on it if two put it in opposite orders, each by more than any stated margin, and it's otherwise too close to tell if one is within that margin. Signs are counted likewise. A percentage is null where the mean size is within the margin. Agreement between methods doesn't show that they're right.", "quantities": [{"quantity": "the level above the valence band, in eV", "methods_and_checks": ["DFT, in supercells of 120 to 224 sites, with the screened hybrid HSE06, r²SCAN with 1/ε∞ of exact exchange (DD-r²SCAN), the middle-range hybrid HISS and plain r²SCAN. Each has its own band edges and its own curves, along the line between the two charges' minima. A small v is a vacancy. HSE06's levels passed their lab check, missing 55 measured ones, mostly in Si, Ge and GaN, by 0.13 eV on average (10% of the gap), while HISS's and r²SCAN's failed it. HSE06's differences within a host missed by 0.14 eV, nearly their own mean size, its only three in oxides were about 0.4 eV too shallow, and no gate oxide or silicon nitride was checked."], "members": [{"member": "Re_Zr in monoclinic ZrO₂", "note": "-2 is never the stable charge. -3 is never the stable charge. Its own record has further notes.", "HSE06": 4.83, "DD-r²SCAN": 5.26, "HISS": 5.72, "r²SCAN": 3.86}, {"member": "Re_Si in β-Si₃N₄", "note": "-2 is never the stable charge.", "HSE06": 3.73, "HISS": 4.32}], "agreement": {"margin": 0.03, "all methods": {"on_each_member's_sign": {"agree": 2, "disagree": 0}, "on_each_pair's_order": {"agree": 1, "disagree": 0}}, "HISS against HSE06": {"on_each_member's_sign": {"agree": 2, "disagree": 0}, "on_each_pair's_order": {"agree": 1, "disagree": 0}, "mean_difference": 0.74, "mean_absolute_difference_as_percent_of_the_mean_size": 17.3, "mean_absolute_difference_in_changes_between_members_as_percent_of_their_mean_size": 27.3}}}, {"quantity": "the mean of the two charges' relaxation energies, in eV", "methods_and_checks": ["DFT, in supercells of 120 to 224 sites, with the screened hybrid HSE06, r²SCAN with 1/ε∞ of exact exchange (DD-r²SCAN), the middle-range hybrid HISS and plain r²SCAN. Each has its own band edges and its own curves, along the line between the two charges' minima. A small v is a vacancy. These missed their lab check: 20 in HSE06, mostly in GaN, were too large by 0.17 eV on average (53% of their mean), as an offset and not a factor, though changes within a host were good to 28%."], "members": [{"member": "Re_Zr in monoclinic ZrO₂", "note": "-2 is never the stable charge. -3 is never the stable charge. Its own record has further notes.", "HSE06": 1.03, "DD-r²SCAN": 1.08, "HISS": 1.14, "r²SCAN": 0.9}, {"member": "Re_Si in β-Si₃N₄", "note": "-2 is never the stable charge.", "HSE06": 0.91, "HISS": 0.94}], "agreement": {"margin": 0.03, "all methods": {"on_each_member's_sign": {"agree": 2, "disagree": 0}, "on_each_pair's_order": {"agree": 1, "disagree": 0}}, "HISS against HSE06": {"on_each_member's_sign": {"agree": 2, "disagree": 0}, "on_each_pair's_order": {"agree": 1, "disagree": 0}, "mean_difference": 0.07, "mean_absolute_difference_as_percent_of_the_mean_size": 7.2, "mean_absolute_difference_in_changes_between_members_as_percent_of_their_mean_size": 66.7}}}, {"quantity": "the classical barrier to capturing an electron, in eV, where the level is in the gap and the curves give one under 2.5", "methods_and_checks": ["DFT, in supercells of 120 to 224 sites, with the screened hybrid HSE06, r²SCAN with 1/ε∞ of exact exchange (DD-r²SCAN), the middle-range hybrid HISS and plain r²SCAN. Each has its own band edges and its own curves, along the line between the two charges' minima. A small v is a vacancy. These missed their lab check: half of 16 in HSE06 were 0.12 to 2.3 eV where the measured activation energy is under 0.09, so a high one doesn't show that the real capture is slow."], "members": [{"member": "Re_Zr in monoclinic ZrO₂", "note": "-2 is never the stable charge. -3 is never the stable charge. Its own record has further notes."}, {"member": "Re_Si in β-Si₃N₄", "note": "-2 is never the stable charge."}]}]}